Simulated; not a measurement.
{"formula": "MoMn3Pt12", "space_group": "P4/mmm", "property": "orbital make-up of the electronic states", "method": {"name": "r²SCAN, with Löwdin's projections of the states", "program": "our DFT code", "known_error": "In our tests on 61 crystals, our DFT code and VASP agreed within 0.05 eV on a centre and 1 point on a share nine times in ten, but another choice of orbitals often changes a share by 10 to 60% of itself, and typically moves a centre by 0.1 eV, or by 0.3 for an early metal's d and 0.7 for a metal's p."}, "notes": ["Our DFT code projects the states on free atoms' orbitals, made orthogonal by Löwdin's method, and our own script averages over energy, so counts and shares are approximate.", "A shell's centre is the mean energy of the middle 80% of its filled states, over all its element's atoms, and its marks are the means around their 10% and 90% points. Its count includes its share of the bonds, so a formally empty shell has one too.", "Energies are from the Fermi level, and states are counted down to −12 eV, or −17 for Mo 4d. A shell may have gaps between its marks, so its centre is a mean and needn't be a level. Weight in a distant band can pull a mark far out, and the centre too.", "Densities of states are of both spins, and are converged to about 5%, except beside narrow peaks and in dips. Those at the Fermi level are averaged over about 0.1 eV, so beside a steep edge they take in its tail.", "The rest of the states lies in shells that aren't named, such as most elements' outer s, or in no orbital, as between the atoms. Most metals' empty p shells aren't projected on, so their neighbours' counts and shares take in part of that weight.", "These states are calculated without spin–orbit coupling, which would split Pt 5d.", "The remaining notes are on the crystal's structure and ground state.", "r²SCAN can give a metal moments that are too large, or that the real one lacks, and can choose the wrong order."], "structure": {"cell": {"a": 3.919, "c": 15.681}, "sites": [["Mo", "1a", 0, 0, 0], ["Mn", "1b", 0, 0, 0.5], ["Mn", "2g", 0, 0, 0.2539], ["Pt", "1c", 0.5, 0.5, 0], ["Pt", "1d", 0.5, 0.5, 0.5], ["Pt", "2h", 0.5, 0.5, 0.2497], ["Pt", "4i", 0, 0.5, 0.1233], ["Pt", "4i", 0, 0.5, 0.3755]], "relaxed_in": "r²SCAN", "starting_structure": "a calculated one from the Alexandria database"}, "values": {"filled_shells": {"Mo 4d": {"electrons_per_atom": 5.1, "centre_eV": -3.56, "lower_mark_eV": -6.7, "upper_mark_eV": -0.5}, "Mn 3d": {"electrons_per_atom": 5.5, "centre_eV": -2.92, "lower_mark_eV": -5.2, "upper_mark_eV": -1.0}, "Pt 5d": {"electrons_per_atom": 9.0, "centre_eV": -3.62, "lower_mark_eV": -6.1, "upper_mark_eV": -1.0}}, "states_at_the_fermi_level_per_eV_per_atom": 0.74, "mean_states_per_eV_per_atom_in_ranges_from_the_fermi_level": {"−1.5 to 0 eV": 0.96, "−0.3 to 0 eV": 0.76, "0 to 0.3 eV": 0.67, "0 to 1.5 eV": 0.53}, "shares_at_the_fermi_level_percent": {"Pt 5d": 75, "Mo 4d": 10, "Mn 3d": 5, "the rest": 10}, "states_at_the_fermi_level_per_eV_per_atom_of_its_element": {"Mo 4d": 1.23, "Mn 3d": 0.19, "Pt 5d": 0.74}}, "ground_state": {"method": "r²SCAN", "program": "our DFT code", "energy_above_hull_meV_per_atom": 8, "magnetic_order": "ferromagnetic"}, "notes_on_the_results": {"notes": ["Within 1.5 eV of the Fermi level the density of states, per eV and atom and averaged over about 0.1 eV, is highest (1.26) at −0.85 eV. Within 1.5 eV of the Fermi level it is lowest (0.28) at the upper end of that range."]}, "run_times": {"this_property": ["Our DFT code, r²SCAN single point with density of states (16 atoms, 243 k-points, 1,445-point k-mesh for the density of states, spin-polarised): 2.5 min on 16 vCPUs (Intel Xeon)."]}}